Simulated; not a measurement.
{"series": "Responses to fields and strains: Fluorite oxides with 4 Gd on cation sites, 2 Si on cation sites and 2 anion vacancies, in a cell of 32 formula units, stress-free", "what_changes": "the host", "about": "These values are gathered from the members' own records, and the series may have further members that aren't given here. A pair of members is compared in the methods that have both. The methods disagree on it if two put it in opposite orders, each by more than any stated margin, and it's otherwise too close to tell if one is within that margin. Signs are counted likewise. A percentage is null where the mean size is within the margin. Agreement between methods doesn't show that they're right.", "quantities": [{"quantity": "the polar phase's mean static permittivity", "methods_and_checks": ["DFT, for one domain at 0 K, from structures that the learned potential PET-MAD proposed. Each functional has its own relaxations. Against measurements, the static permittivity of stress-free cells in r²SCAN+rVV10 had errors of −31 to +145% (8 values) in HfO2 and its alloys and −11 to +27% (6 values) in ZrO2 and its alloys."], "members": [{"member": "Hf0.5Zr0.5O2", "note": "In HSE06 the polar cell lies 25% of the way from the pure phase to the tetragonal phase, so its piezoelectric constants can be far from an undistorted one's. Of two searches for the stress-free polar phase, before any neutral vacancy was added, the less distorted cell was kept, which lay 20% of the way to another phase or variant. The other, at 33%, was 4 meV per formula unit lower in r²SCAN+rVV10.", "r²SCAN+rVV10": 24.9, "r²SCAN": 26.3, "PBEsol": 26.4, "LDA": 27.0, "HSE06": 25.8}, {"member": "HfO2", "note": "In every method the polar cell lies 25 to 40% of the way from the pure phase to the tetragonal phase, so its piezoelectric constants can be far from an undistorted one's.", "r²SCAN+rVV10": 34.7, "r²SCAN": 28.4, "PBEsol": 42.8, "LDA": 24.9}, {"member": "ZrO2", "note": "In every method the polar cell lies 25 to 30% of the way from the pure phase to the tetragonal phase, so its piezoelectric constants can be far from an undistorted one's.", "r²SCAN+rVV10": 34.0, "r²SCAN": 30.8, "PBEsol": 35.9, "LDA": 29.4, "HSE06": 30.7}], "agreement": {"margin": 0.3, "all methods": {"on_each_member's_sign": {"agree": 3, "disagree": 0}, "on_each_pair's_order": {"agree": 1, "disagree": 2}}, "r²SCAN against r²SCAN+rVV10": {"on_each_member's_sign": {"agree": 3, "disagree": 0}, "on_each_pair's_order": {"agree": 2, "disagree": 1}, "mean_difference": -2.7, "mean_absolute_difference_as_percent_of_the_mean_size": 11.6, "mean_absolute_difference_in_changes_between_members_as_percent_of_their_mean_size": 78.6}, "PBEsol against r²SCAN+rVV10": {"on_each_member's_sign": {"agree": 3, "disagree": 0}, "on_each_pair's_order": {"agree": 3, "disagree": 0}, "mean_difference": 3.83, "mean_absolute_difference_as_percent_of_the_mean_size": 12.3, "mean_absolute_difference_in_changes_between_members_as_percent_of_their_mean_size": 67.3}, "LDA against r²SCAN+rVV10": {"on_each_member's_sign": {"agree": 3, "disagree": 0}, "on_each_pair's_order": {"agree": 1, "disagree": 2}, "mean_difference": -4.1, "mean_absolute_difference_as_percent_of_the_mean_size": 17.6, "mean_absolute_difference_in_changes_between_members_as_percent_of_their_mean_size": 121.4}, "HSE06 against r²SCAN+rVV10": {"on_each_member's_sign": {"agree": 2, "disagree": 0}, "on_each_pair's_order": {"agree": 1, "disagree": 0}, "mean_difference": -1.2, "mean_absolute_difference_as_percent_of_the_mean_size": 7.1, "mean_absolute_difference_in_changes_between_members_as_percent_of_their_mean_size": 46.2}}}, {"quantity": "the polar phase's e33, in C/m²", "methods_and_checks": ["DFT, for one domain at 0 K, from structures that the learned potential PET-MAD proposed. Each functional has its own relaxations. Signs are for an axis along the polarisation, as counted from the fluorite structure. This quantity wasn't checked against measurements in HfO2 or ZrO2."], "members": [{"member": "Hf0.5Zr0.5O2", "note": "In HSE06 the polar cell lies 25% of the way from the pure phase to the tetragonal phase, so its piezoelectric constants can be far from an undistorted one's. Of two searches for the stress-free polar phase, before any neutral vacancy was added, the less distorted cell was kept, which lay 20% of the way to another phase or variant. The other, at 33%, was 4 meV per formula unit lower in r²SCAN+rVV10.", "r²SCAN": -1.39, "PBEsol": -1.11, "LDA": -1.0, "HSE06": -1.56}, {"member": "HfO2", "note": "In every method the polar cell lies 25 to 40% of the way from the pure phase to the tetragonal phase, so its piezoelectric constants can be far from an undistorted one's.", "r²SCAN": -1.01, "PBEsol": -7.16, "LDA": -1.46}, {"member": "ZrO2", "note": "In every method the polar cell lies 25 to 30% of the way from the pure phase to the tetragonal phase, so its piezoelectric constants can be far from an undistorted one's.", "r²SCAN": -0.84, "LDA": -0.68, "HSE06": -1.2}]}, {"quantity": "the polar phase's d33 with its plane clamped, in pm/V", "methods_and_checks": ["DFT, for one domain at 0 K, from structures that the learned potential PET-MAD proposed. Each functional has its own relaxations. Signs are for an axis along the polarisation, as counted from the fluorite structure. This quantity wasn't checked against measurements in HfO2 or ZrO2."], "members": [{"member": "Hf0.5Zr0.5O2", "note": "In HSE06 the polar cell lies 25% of the way from the pure phase to the tetragonal phase, so its piezoelectric constants can be far from an undistorted one's. Of two searches for the stress-free polar phase, before any neutral vacancy was added, the less distorted cell was kept, which lay 20% of the way to another phase or variant. The other, at 33%, was 4 meV per formula unit lower in r²SCAN+rVV10.", "r²SCAN": -4.49, "PBEsol": -3.53, "LDA": -3.1, "HSE06": -5.07}, {"member": "HfO2", "note": "In every method the polar cell lies 25 to 40% of the way from the pure phase to the tetragonal phase, so its piezoelectric constants can be far from an undistorted one's.", "r²SCAN": -3.15, "PBEsol": -36.9, "LDA": -4.38}, {"member": "ZrO2", "note": "In every method the polar cell lies 25 to 30% of the way from the pure phase to the tetragonal phase, so its piezoelectric constants can be far from an undistorted one's.", "r²SCAN": -2.67, "PBEsol": -1.75, "LDA": -1.67, "HSE06": -3.85}]}, {"quantity": "the tetragonal phase's mean static permittivity", "methods_and_checks": ["DFT, for one domain at 0 K, from structures that the learned potential PET-MAD proposed. Each functional has its own relaxations. Against measurements, the static permittivity of stress-free cells in r²SCAN+rVV10 had errors of −31 to +145% (8 values) in HfO2 and its alloys and −11 to +27% (6 values) in ZrO2 and its alloys."], "members": [{"member": "Hf0.5Zr0.5O2", "note": "In every method the tetragonal cell has distorted with the cell's own period, and only 51 to 56% of the Hf and Zr that could have eight bonds keep them. That can halve its permittivity.", "r²SCAN+rVV10": 29.5, "r²SCAN": 31.6, "PBEsol": 31.5, "LDA": 28.5, "HSE06": 30.3}, {"member": "HfO2", "note": "In every method the tetragonal cell has distorted with the cell's own period, and only 36 to 41% of the Hf and Zr that could have eight bonds keep them. That can halve its permittivity.", "r²SCAN+rVV10": 24.7, "r²SCAN": 25.5, "PBEsol": 26.2, "LDA": 24.8, "HSE06": 24.4}, {"member": "ZrO2", "note": "In every method the tetragonal cell has distorted with the cell's own period, and only 56 to 77% of the Hf and Zr that could have eight bonds keep them. That can halve its permittivity.", "r²SCAN+rVV10": 30.6, "r²SCAN": 32.9, "PBEsol": 33.2, "LDA": 30.6, "HSE06": 32.4}], "agreement": {"margin": 0.3, "all methods": {"on_each_member's_sign": {"agree": 3, "disagree": 0}, "on_each_pair's_order": {"agree": 3, "disagree": 0}}, "r²SCAN against r²SCAN+rVV10": {"on_each_member's_sign": {"agree": 3, "disagree": 0}, "on_each_pair's_order": {"agree": 3, "disagree": 0}, "mean_difference": 1.73, "mean_absolute_difference_as_percent_of_the_mean_size": 6.1, "mean_absolute_difference_in_changes_between_members_as_percent_of_their_mean_size": 25.4}, "PBEsol against r²SCAN+rVV10": {"on_each_member's_sign": {"agree": 3, "disagree": 0}, "on_each_pair's_order": {"agree": 3, "disagree": 0}, "mean_difference": 2.03, "mean_absolute_difference_as_percent_of_the_mean_size": 7.2, "mean_absolute_difference_in_changes_between_members_as_percent_of_their_mean_size": 18.6}, "LDA against r²SCAN+rVV10": {"on_each_member's_sign": {"agree": 3, "disagree": 0}, "on_each_pair's_order": {"agree": 3, "disagree": 0}, "mean_difference": -0.3, "mean_absolute_difference_as_percent_of_the_mean_size": 1.3, "mean_absolute_difference_in_changes_between_members_as_percent_of_their_mean_size": 18.6}, "HSE06 against r²SCAN+rVV10": {"on_each_member's_sign": {"agree": 3, "disagree": 0}, "on_each_pair's_order": {"agree": 3, "disagree": 0}, "mean_difference": 0.767, "mean_absolute_difference_as_percent_of_the_mean_size": 3.4, "mean_absolute_difference_in_changes_between_members_as_percent_of_their_mean_size": 35.6}}}, {"quantity": "the monoclinic phase's mean static permittivity", "methods_and_checks": ["DFT, for one domain at 0 K, from structures that the learned potential PET-MAD proposed. Each functional has its own relaxations. Against measurements, the static permittivity of stress-free cells in r²SCAN+rVV10 had errors of −31 to +145% (8 values) in HfO2 and its alloys and −11 to +27% (6 values) in ZrO2 and its alloys."], "members": [{"member": "Hf0.5Zr0.5O2", "r²SCAN+rVV10": 17.7, "r²SCAN": 18.2, "PBEsol": 18.6, "LDA": 17.6, "HSE06": 17.6}, {"member": "HfO2", "r²SCAN+rVV10": 16.6, "r²SCAN": 17.1, "PBEsol": 17.5, "LDA": 16.7, "HSE06": 16.6}, {"member": "ZrO2", "r²SCAN+rVV10": 19.5, "r²SCAN": 19.9, "PBEsol": 20.4, "LDA": 20.4, "HSE06": 19.3}], "agreement": {"margin": 0.2, "all methods": {"on_each_member's_sign": {"agree": 3, "disagree": 0}, "on_each_pair's_order": {"agree": 3, "disagree": 0}}, "r²SCAN against r²SCAN+rVV10": {"on_each_member's_sign": {"agree": 3, "disagree": 0}, "on_each_pair's_order": {"agree": 3, "disagree": 0}, "mean_difference": 0.467, "mean_absolute_difference_as_percent_of_the_mean_size": 2.6, "mean_absolute_difference_in_changes_between_members_as_percent_of_their_mean_size": 3.4}, "PBEsol against r²SCAN+rVV10": {"on_each_member's_sign": {"agree": 3, "disagree": 0}, "on_each_pair's_order": {"agree": 3, "disagree": 0}, "mean_difference": 0.9, "mean_absolute_difference_as_percent_of_the_mean_size": 5.0, "mean_absolute_difference_in_changes_between_members_as_percent_of_their_mean_size": 0.0}, "LDA against r²SCAN+rVV10": {"on_each_member's_sign": {"agree": 3, "disagree": 0}, "on_each_pair's_order": {"agree": 3, "disagree": 0}, "mean_difference": 0.3, "mean_absolute_difference_as_percent_of_the_mean_size": 2.0, "mean_absolute_difference_in_changes_between_members_as_percent_of_their_mean_size": 34.5}, "HSE06 against r²SCAN+rVV10": {"on_each_member's_sign": {"agree": 3, "disagree": 0}, "on_each_pair's_order": {"agree": 3, "disagree": 0}, "mean_difference": -0.1, "mean_absolute_difference_as_percent_of_the_mean_size": 0.6, "mean_absolute_difference_in_changes_between_members_as_percent_of_their_mean_size": 6.9}}}]}